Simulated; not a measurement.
{"formula": "InSb3S6", "space_group": "Cmc2_1", "property": "one free layer's structure and bands, and the energy to peel it off the crystal", "method": {"name": "r²SCAN+rVV10, with HSE06 for the gap that is marked so", "program": "dft", "known_error": "In our tests its exfoliation energies lay within the wide scatter of measurements for three crystals and 35% under the one measurement for a fourth, the gaps of 11 monolayers were on average a fifth narrower than tunnelling spectra give on a substrate (which itself narrows them), and the ionisation energies of three dichalcogenides were within 0.15 eV of the usual values on a substrate, so that with the narrow gaps their affinities came out 0.4 to 0.6 eV too large, while wide-gap BN's ionisation energy was 1.5 eV too small. Those tests were all without HSE06."}, "notes": ["The layer's other figures leave out spin–orbit coupling.", "The layer was relaxed with about 14 Å of vacuum between its images, keeping its symmetry, and wasn't tested for distortions or unstable vibrations. Its cell is converged to about 0.3% by its stress, with any steps made between relaxations in fixed cells.", "The space group and the ground state are the bulk crystal's, as are the sizes of the errors in the later notes, though their warnings about the method hold for the layer too.", "The remaining notes are on the crystal's structure and ground state.", "The gap in r²SCAN+rVV10 is typically 20 to 30% too narrow, by our tests."], "caution": "Some of these results are doubtful; see the notes after them.", "values": {"exfoliation_energy_meV_per_Å2": 24.6, "exfoliation_energy_meV_per_atom": 92, "exfoliation_energy_without_relaxing_the_layer_meV_per_Å2": 29.8, "layer_band_gap_eV": 1.84, "layer_gap_is_direct": true, "layer_valence_top_at": "Γ", "layer_conduction_bottom_at": "Γ", "layer_band_gap_hse06_eV": 2.3, "layer_band_gap_with_spin_orbit_eV": 1.8, "layer_ionisation_energy_eV": 6.11, "layer_electron_affinity_eV": 4.26, "layer_magnetic_order": "none", "layer_thickness_between_outermost_nuclei_Å": 6.09, "layer_strain_when_freed_percent": {"least": -1.5, "greatest": 1.1}, "layer_spacing_in_the_crystal_Å": 6.96, "shortest_contact_between_layers_Å": 3.35}, "structure": {"free_layer": {"layer_group_in_its_standard_setting": "pm2_1n", "cell": {"a": 6.585, "b": 11.353, "gamma": 90.0}, "columns": ["element", "x", "y", "height_Å"], "atoms": [["In", 0.5754, 0.5, -0.19], ["In", 0.0754, 0.0, 0.19], ["Sb", 0.5652, 0.0, -2.134], ["Sb", 0.2103, 0.3228, -1.779], ["Sb", 0.2103, 0.6772, -1.779], ["Sb", 0.7103, 0.1772, 1.779], ["Sb", 0.7103, 0.8228, 1.779], ["Sb", 0.0652, 0.5, 2.134], ["S", 0.3375, 0.1541, -3.044], ["S", 0.3375, 0.8459, -3.044], ["S", 0.4502, 0.5, -2.56], ["S", 0.8853, 0.1805, -0.416], ["S", 0.8853, 0.8195, -0.416], ["S", 0.9432, 0.5, -0.165], ["S", 0.4432, 0.0, 0.165], ["S", 0.3853, 0.3195, 0.416], ["S", 0.3853, 0.6805, 0.416], ["S", 0.9502, 0.0, 2.56], ["S", 0.8375, 0.3459, 3.044], ["S", 0.8375, 0.6541, 3.044]], "relaxed_in": "r²SCAN+rVV10"}, "bulk_crystal": {"cell": {"a": 11.23, "b": 13.914, "c": 6.685}, "sites": [["In", "4a", 0, 0.2191, 0], ["Sb", "4a", 0, 0.3862, 0.4744], ["Sb", "8b", 0.1842, 0.1175, 0.3805], ["S", "4a", 0, 0.0547, 0.1574], ["S", "4a", 0, 0.2243, 0.6381], ["S", "8b", 0.1585, 0.4633, 0.6874], ["S", "8b", 0.1765, 0.2737, 0.1922]], "relaxed_in": "r²SCAN+rVV10", "starting_structure": "a calculated one from the Alexandria database"}}, "ground_state": {"method": "r²SCAN+rVV10", "program": "dft", "energy_above_hull_meV_per_atom": 107, "magnetic_order": "none"}, "notes_on_the_results": {"notes": ["Where the edges lie is less sure than the gap, since other valleys may come close.", "In HSE06, by the DFT code, at the same positions and without spin–orbit coupling, the layer's gap is 2.30 eV, direct or nearly so. The crystal's gap in HSE06 is 2.01 eV.", "In the DFT code's r²SCAN+rVV10, the layer's gap is 1.80 eV with spin–orbit coupling and 1.84 eV without.", "The shortest contact between the crystal's layers is Sb–S, which may be partly a chemical bond, unlike those in the van der Waals crystals of our tests."]}, "run_times": {"this_property": ["r²SCAN+rVV10 single point, 8 runs (20 atoms): from 23 s (32 k-points) to 52 s (8 k-points, cell with vacuum) on 4 vCPUs (AMD EPYC), summing to 4.9 min.", "r²SCAN+rVV10 single point, 4 runs (20 atoms, 32 k-points): 11 to 14 s each on 16 vCPUs (AMD EPYC), summing to 50 s.", "r²SCAN+rVV10 relaxation in a fixed cell, 4 runs (20 atoms, 8 k-points, cell with vacuum): from 24 s (6 steps) to 33 s (9 steps) on 16 vCPUs (AMD EPYC), summing to 1.9 min.", "r²SCAN+rVV10 single point with band energies, 4 runs (20 atoms, cell with vacuum): from 24 s (8 k-points, bands at 10 k-points) to 51 s (8 k-points, bands at 28 k-points) on 16 vCPUs (AMD EPYC), summing to 2.2 min.", "HSE06 single point with band energies (20 atoms, 4 k-points, bands at 1 k-point, cell with vacuum): 39 s on 32 vCPUs (AMD EPYC).", "HSE06 single point with band energies (20 atoms, 16 k-points, bands at 3 k-points): 75 s on 16 vCPUs (Intel Xeon).", "r²SCAN+rVV10+SOC single point with band energies (20 atoms, 6 k-points, bands at 14 k-points, cell with vacuum): 78 s on 16 vCPUs (AMD EPYC).", "Together these used 2.7 vCPU-hours."]}}